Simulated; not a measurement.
{"formula": "V4NiGaC2", "space_group": "P-6m2", "property": "relaxed structure and formation energy", "method": {"name": "r²SCAN", "program": "dft", "known_error": "On magnetic metals in our tests, it missed measured formation enthalpies by 0.08 eV per atom and volumes by 2% on average. Its competing phases and elements may have used any of our builds. Put on one zero, their energies agreed within 0.13 meV per atom in nine of ten, but about one magnetic run in fifty ended in another state."}, "notes": ["A learned potential took the relaxation's first steps, and DFT finished it. No distortion of lower symmetry was looked for, except any that an order of spins or orbitals brings, so the crystal may be unstable against one.", "The hull is built from a list of measured and predicted phases of these elements, in the same method. Most of those were relaxed by a learned potential and then loosely by DFT, which in a few left the potential's cell as it was.", "In our tests the cohesive energies of 22 transition metals missed by 0.4 eV per atom on average, and a compound carries its elements' errors in proportion.", "The states at the Fermi level are averaged over about 0.1 eV.", "A label such as V1 counts that element's sites, in the structure's order.", "Our list of phases has no other structure of this formula, so none was compared."], "caution": "Some of these results are doubtful; see the notes after them.", "structure": {"cell": {"a": 2.878, "c": 12.558}, "sites": [["V", "2g", 0, 0, 0.3318], ["V", "2h", "1/3", "2/3", 0.1532], ["Ni", "1a", 0, 0, 0], ["Ga", "1d", "1/3", "2/3", 0.5], ["C", "2i", "2/3", "1/3", 0.2424]], "relaxed_in": "r²SCAN", "before_relaxation": {"source": "a calculated one from the Open Quantum Materials Database", "space_group": "P-6m2", "cell": {"a": 2.895, "c": 12.595}, "sites": [["V", "2g", 0, 0, 0.3314], ["V", "2h", "1/3", "2/3", 0.1536], ["Ni", "1a", 0, 0, 0], ["Ga", "1d", "1/3", "2/3", 0.5], ["C", "2i", "2/3", "1/3", 0.2425]]}}, "values": {"formation_energy_eV_per_atom": -0.47, "energy_above_hull_meV_per_atom": 64, "cohesive_energy_eV_per_atom": 5.65, "band_gap_eV": 0.0, "states_at_fermi_level_per_eV_per_atom": 0.55, "unenhanced_sommerfeld_coefficient_mJ_per_K2_per_mol_of_atoms": 1.3, "density_g_per_cm3": 6.57, "volume_Å3_per_atom": 11.26, "magnetic_order": "ferromagnetic", "kind_of_order_is_decided_in_this_method": false, "net_moment_μB_per_formula_unit": 0.25, "dimensions_of_bonding": 3, "is_polar": false, "nearest_neighbours_Å": {"V–C": 2.0, "V–Ni": 2.54, "V–Ga": 2.69}, "neighbours": {"V1": "3 C at 2.01 Å, 3 Ga at 2.69 Å and 9 V (3 at 2.79 and 6 at 2.88 Å)", "V2": "3 C at 2.00 Å, 3 Ni at 2.54 Å and 9 V (3 at 2.79 and 6 at 2.88 Å)", "Ni": "6 V at 2.54 Å and 6 Ni at 2.88 Å [anticuboctahedron]", "Ga": "6 V at 2.69 Å and 6 Ga at 2.88 Å [anticuboctahedron]", "C": "6 V (3 at 2.00 and 3 at 2.01 Å) [CV₆ octahedron]"}, "lowest_mixture_of_other_formulas": [{"formula": "V2GaC", "space_group": "P6_3/mmc", "share_of_atoms": 0.417, "formation_energy_eV_per_atom": -0.586, "structure_is_from": "the Materials Project"}, {"formula": "V2C", "space_group": "Pnma", "share_of_atoms": 0.359, "formation_energy_eV_per_atom": -0.572, "structure_is_by_analogy": true}, {"formula": "VNi6Ga", "space_group": "P4/mmm", "share_of_atoms": 0.167, "formation_energy_eV_per_atom": -0.279, "structure_is_from": "the Materials Project"}, {"formula": "V6C5", "space_group": "P3_112", "share_of_atoms": 0.057, "formation_energy_eV_per_atom": -0.662, "structure_is_from": "the Materials Project"}], "energy_above_that_mixture_meV_per_atom": 64}, "notes_on_the_results": {"notes": ["Through its 3 C, each V shares edges with 3 V, and corners with 9 V (V–C–V 92 to 180°). That count leaves out Ni and Ga.", "The formation energy is relative to bcc V, ferromagnetic fcc Ni, α-Ga and graphite.", "The V₂C in the mixture lies 9 meV per atom below a measured form, which is in space group Pbcn (COD 1533881).", "The magnetic order is undecided, since the lowest states are too close to rank with confidence. DFT often gives a metal weak moments that the real one lacks, so this one's may not be real."]}, "run_times": {"relaxation_and_ground_state": ["The learned potential PET-OMat, first guess at the structure, which DFT may not use (8 atoms): 8 s on 4 vCPUs (Intel Xeon).", "r²SCAN single point, 12 runs: from 8 s (8 atoms, 432 k-points, light settings) to 69 s (16 atoms, 288 k-points, spin-polarised, light settings) on 4 vCPUs (Intel Xeon), summing to 4.6 min.", "r²SCAN single point, 3 runs (16 atoms, spin-polarised): from 24 s (578 k-points) to 68 s (216 k-points, light settings) on 16 vCPUs (Intel Xeon), summing to 2.1 min.", "r²SCAN relaxation, 2 runs (8 atoms): 21 s (1,156 k-points, 4 steps) and 22 s (507 k-points, spin-polarised, 6 steps) on 16 vCPUs (Intel Xeon).", "r²SCAN single point with band energies (8 atoms, 1,156 k-points, bands at 244 k-points, spin-polarised): 28 s on 16 vCPUs (Intel Xeon).", "Together these used 71 vCPU-minutes."]}}